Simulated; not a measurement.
{"formula": "PbUO2(SeO3)2", "space_group": "Pmc2_1", "property": "point defect", "of": {"defect": "Nb on U's site"}, "method": {"name": "DD-RSH-CAM supercell at one k-point, with the atoms held where r²SCAN left them after a search in PBEsol, and corrected for its size", "program": "VASP 6.6.1, with our DFT code for the band gap and the permittivities, and pydefect 0.10.1 for the correction", "known_error": "Four deep acceptors' levels were 0.4 to 1.2 eV deeper than measured."}, "notes": ["Charges from +3 to −1 were calculated, in a supercell of 96 atoms whose images lie 11.8 Å apart. There, at one mean-value k-point, away from Γ, VASP relaxed 17 defect structures with PBEsol, and then, with r²SCAN, the best at each charge that the defect held. A relaxation stops, often at its first step in the second functional, once it is predicted to gain under 4 meV more in the first or 8 meV in the second, and that gain is counted. One that runs out of steps may have up to 50 meV left. The size correction (after Kumagai and Oba) uses a static permittivity of 8.1 to 18.6 by axis.", "This Nb has no valence electron left to give once the defect's charge is −1, so at +1 the further holes are on the host's atoms. Only the nearest neighbours are listed, so longer bonds may be left out.", "The remaining notes are on the crystal's structure and ground state.", "Where empty 5f levels set the gap, that in r²SCAN can be far narrower than a hybrid functional's, and we haven't tested it against measurement.", "With spin–orbit coupling a gap in r²SCAN is usually too narrow, so it needn't be nearer the real one than the gap without."], "caution": "Some of these results are doubtful; see the notes after them.", "values": {"host_band_gap_eV": 5.38, "stable_charges": [2, 1, 0, -1], "transition_levels": [{"charges": "+2/+1", "above_valence_band_eV": 1.41, "below_conduction_band_eV": 3.97}, {"charges": "+1/0", "above_valence_band_eV": 1.86, "below_conduction_band_eV": 3.52}, {"charges": "0/-1", "above_valence_band_eV": 2.02, "below_conduction_band_eV": 3.35}]}, "structure": {"cell": {"a": 11.955, "b": 5.922, "c": 11.464}, "sites": [["Pb", "2a", 0, 0.0082, 0], ["Pb", "2b", 0.5, 0.4377, 0.2003], ["U", "4c", 0.2481, 0.5039, 0.4454], ["Se", "2a", 0, 0.3531, 0.2516], ["Se", "2b", 0.5, 0.1043, 0.9326], ["Se", "4c", 0.2677, 0.1391, 0.669], ["O", "2a", 0, 0.0893, 0.1995], ["O", "2b", 0.5, 0.1993, 0.7948], ["O", "4c", 0.1073, 0.3318, 0.3503], ["O", "4c", 0.1529, 0.3249, 0.0313], ["O", "4c", 0.1652, 0.1975, 0.5692], ["O", "4c", 0.2197, 0.2508, 0.7951], ["O", "4c", 0.3463, 0.3406, 0.3589], ["O", "4c", 0.3518, 0.3509, 0.6135], ["O", "4c", 0.3902, 0.245, 0.9969]], "relaxed_in": "r²SCAN", "starting_structure": "a measured one from the Crystallography Open Database"}, "ground_state": {"method": "r²SCAN", "program": "our DFT code", "energy_above_hull_meV_per_atom": 0, "magnetic_order": "none"}, "notes_on_the_results": {"notes": ["VASP then ran DD-RSH-CAM on five of the defect's structures and on the perfect cell, with the atoms held. Those are the states that were stable in r²SCAN or might become so, with any other spin that lay lowest in PBEsol but that neither of the two could hold, and the hybrid hasn't tested any other charge. The valence-band top is the perfect cell's highest level, moved by r²SCAN's step from its k-point to the true top, and the gap of 5.4 eV is DD-RSH-CAM's by our DFT code. These values leave out spin–orbit coupling, which narrows the ground state's gap by 0.19 eV. DD-RSH-CAM's share of exact exchange falls from 100% at short range to 26% at long range, which is the inverse of the crystal's electronic permittivity, and is half way between at 0.4 Å. Where a band edge is made of f levels, DD-RSH-CAM's gap can be far too wide. In our tests of CeO₂ and ThO₂, whose f shells are empty, it is 5.0 and 7.3 eV, where HSE06 gives 3.6 and 6.1.", "As the Fermi level rises through the gap, the defect's charge goes from +2 to +1, then 0, then −1. (+2/+1) lies 1.41 eV above the valence-band top and 3.97 eV below the conduction-band bottom. (+1/0) lies 1.86 eV above the valence-band top and 3.52 eV below the conduction-band bottom. (0/−1) lies 2.02 eV above the valence-band top and 3.35 eV below the conduction-band bottom.", "Counting from the valence-band top, the study from r²SCAN's energies, in HSE06's gap of 3.5 eV, has (+2/0) unsettled at 0.85 eV; (0/−1) at 1.26 eV. That puts (0/−1) 2.28 eV below HSE06's conduction-band bottom. That study's energy at a charge of 0 isn't plain r²SCAN's, whose self-interaction tends to spread a carrier. The trapped hole's energy is taken from its orbital, as calculated in the same structure without that carrier.", "At a charge of −1, it has 7 O at 1.88 to 2.27 Å, where U had 5 O at 1.81 to 2.33 Å. At a charge of 0, with one unpaired electron and 69% of the atoms' spin on one O, it has 3 O at 1.80 to 2.01 Å, where U had 2 O at 1.82 Å. At a charge of +1, it has 3 O at 1.78 to 2.10 Å, where U had 2 O at 1.82 Å, and one O atom has moved 1.2 Å off its site, and two O have formed a bond of 1.48 Å. At a charge of +2, with one unpaired electron and 92% of the atoms' spin on two O, it has 4 O at 1.77 to 2.16 Å, where U had 4 O at 1.81 to 2.28 Å (of which 1 O is now 2.30 Å away), and lies 0.3 Å off the site, and 2 O atoms have moved 0.8 to 1.1 Å off their sites, and two O have formed a bond of 1.36 Å.", "At a charge of +2, DD-RSH-CAM leaves a force of 3.7 eV/Å, net of any in the perfect cell, on an atom, so that state might gain up to some tenths of an eV by relaxing. With self-interaction taken out, the study in r²SCAN traps a hole 1.26 eV from the valence-band top, at a charge of 0. Methods can differ by half an eV or more on such a carrier, even on one structure.", "At a charge of +3 at least one starting structure didn't settle, or rearranged the whole cell, and is left out. Where Nb has a partly filled d or f shell, its levels are less sure, since its structures and spins come from semilocal functionals, and a hybrid too can misplace such a shell. Much of the conduction-band bottom lies on U, whose 5f levels r²SCAN misplaces, so the defect's levels are less sure than usual.", "The charge 0 is stable by only 0.08 eV, which is within this method's error, so it may not be stable at all.", "The remaining notes are on the crystal's structure and ground state.", "The ground state's band edges weren't searched for again with spin–orbit coupling, so its gap with that may be too wide."]}, "run_times": {"this_property": ["Our DFT code, r²SCAN DFPT permittivity and Born charges with their ground state (48 atoms, 24 k-points, 96-point k-mesh for the field's response in a reduced basis): 16 min on 16 vCPUs (AMD EPYC).", "Our DFT code, RPA@r²SCAN dielectric matrix at one q-point with its ground state (48 atoms, 2 k-points, 3,385 empty bands, 100 eV screening cutoff): 4.9 min on 16 vCPUs (AMD EPYC).", "Our DFT code, DD-RSH-CAM single point (48 atoms, 8 k-points): 12 min on 32 vCPUs (Intel Xeon).", "Our DFT code, r²SCAN single point (48 atoms, 12 k-points): 48 s on 4 vCPUs (AMD EPYC).", "Our DFT code, HSE06 single point (48 atoms, 8 k-points): 4.3 min on 32 vCPUs (AMD EPYC).", "Our DFT code, r²SCAN single point with band energies (48 atoms, 45 k-points, bands at 4 k-points): 28 s on 16 vCPUs (AMD EPYC).", "Our DFT code, r²SCAN DFPT Γ-point phonons, permittivity and Born charges with their ground state (48 atoms, 24 k-points, 96-point k-mesh for the field's response in a reduced basis): 5.6 h on 16 vCPUs (AMD EPYC).", "pydefect, finite-size charge corrections, 31 runs: 2 to 6 s each on 4 vCPUs, summing to 88 s.", "Its runs, timed or not, include those on the perfect crystal, and the semilocal search for the defect's structures."]}}